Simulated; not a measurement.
{"formula": "Y3CuSnS7", "space_group": "P6_3", "property": "relaxed structure and formation energy", "method": {"name": "r²SCAN", "program": "dft", "known_error": "On compounds other than oxides and halides in our tests, it missed measured formation enthalpies by 0.06 eV per atom and volumes by 1.6% on average. Its competing phases and elements may have used any of our builds. Put on one zero, their energies agreed within 0.13 meV per atom in nine of ten, but about one magnetic run in fifty ended in another state."}, "notes": ["A learned potential took the relaxation's first steps, and DFT finished it. No distortion of lower symmetry was looked for, except any that an order of spins or orbitals brings, so the crystal may be unstable against one.", "The values with spin–orbit coupling rest on a further run, with no atom moved. All the others leave it out.", "The hull is built from a list of measured and predicted phases of these elements, in the same method. Most of those were relaxed by a learned potential and then loosely by DFT, which in a few left the potential's cell as it was.", "In our tests the cohesive energies of 22 transition metals missed by 0.4 eV per atom on average, and a compound carries its elements' errors in proportion.", "A label such as S1 counts that element's sites, in the structure's order.", "Our list of phases has no other structure of this formula, so none was compared.", "r²SCAN puts Cu's and Ag's filled d levels too high, so such a compound's gap is typically 0.6 to 1.1 eV too narrow, and can close."], "structure": {"cell": {"a": 9.736, "c": 6.259}, "sites": [["Y", "6c", 0.1526, 0.3602, 0], ["Cu", "2a", 0, 0, 0.3847], ["Sn", "2b", "1/3", "2/3", 0.5648], ["S", "2b", "1/3", "2/3", 0.184], ["S", "6c", 0.0831, 0.5612, 0.7449], ["S", "6c", 0.1161, 0.2607, 0.4173]], "relaxed_in": "r²SCAN", "before_relaxation": {"source": "a calculated one from the Materials Project", "space_group": "P6_3", "cell": {"a": 9.769, "c": 6.281}, "sites": [["Y", "6c", 0.1511, 0.3597, 0], ["Cu", "2a", 0, 0, 0.384], ["Sn", "2b", "1/3", "2/3", 0.5651], ["S", "2b", "1/3", "2/3", 0.182], ["S", "6c", 0.0823, 0.5623, 0.7472], ["S", "6c", 0.1157, 0.2619, 0.4178]]}}, "values": {"formation_energy_eV_per_atom": -1.662, "energy_above_hull_meV_per_atom": 15, "cohesive_energy_eV_per_atom": 5.01, "band_gap_eV": 1.84, "gap_is_direct": true, "least_direct_gap_eV": 1.84, "density_g_per_cm3": 4.35, "volume_Å3_per_atom": 21.41, "magnetic_order": "none", "formation_energy_with_spin_orbit_eV_per_atom": -1.661, "band_gap_with_spin_orbit_eV": 1.82, "least_direct_gap_with_spin_orbit_eV": 1.82, "dimensions_of_bonding": 3, "is_polar": true, "nearest_neighbours_Å": {"Cu–S": 2.21, "Sn–S": 2.38, "Y–S": 2.72}, "neighbours": {"Y": "7 S at 2.72 to 3.16 Å and 1 Cu at 3.13 Å [1 more S at 3.74 Å]", "Cu": "3 S at 2.21 Å, 2 Cu at 3.13 Å and 3 Y at 3.13 Å [CuS₃ trigonal plane]", "Sn": "4 S (1 at 2.38 and 3 at 2.40 Å) [SnS₄ tetrahedron, angles 100 to 118°]", "S1": "1 Sn at 2.38 Å and 3 Y at 2.84 Å", "S2": "1 Sn at 2.40 Å and 3 Y (1 at 2.86, 1 at 2.90 and 1 at 3.16 Å)", "S3": "1 Cu at 2.21 Å and 3 Y (1 at 2.72, 1 at 2.75 and 1 at 2.83 Å)"}, "shortest_distances_of_other_pairs_Å": {"Y–Sn": 3.76}, "lowest_mixture_of_other_formulas": [{"formula": "Y2S3", "space_group": "Ia-3", "share_of_atoms": 0.625, "formation_energy_eV_per_atom": -2.408, "structure_is_by_analogy": true}, {"formula": "Cu3SnS4", "space_group": "I-42m", "share_of_atoms": 0.222, "formation_energy_eV_per_atom": -0.435, "structure_is_from": "Alexandria"}, {"formula": "SnS2", "space_group": "P-3m1", "share_of_atoms": 0.083, "formation_energy_eV_per_atom": -0.492, "structure_is_from": "the Materials Project"}, {"formula": "Sn2S3", "space_group": "Pnma", "share_of_atoms": 0.069, "formation_energy_eV_per_atom": -0.491, "structure_is_from": "the Materials Project"}], "energy_above_that_mixture_meV_per_atom": 15}, "measured": ["Measured: density 4.468 g/cm³ (hexagonal, X-ray density)."], "notes_on_the_results": {"notes": ["Through its 7 S, Y shares edges with 4 Y, 1 Cu and 1 Sn, and corners with 6 Y, 1 Cu and 2 Sn. Through its 3 S, Cu shares edges with 3 Y, and corners with 3 Y. Through its 4 S, Sn shares edges with 3 Y, and corners with 6 Y.", "The formation energy is relative to hcp Y (ferromagnetic in r²SCAN, unlike the real metal; the moments lower that metal by about 40 meV per Y atom), fcc Cu, grey Sn and orthorhombic S₈.", "The Y₂S₃ in the mixture lies 9 meV per atom below a measured form, which is in space group P2_1/m (COD 4030479).", "The relaxed crystal is itself among the listed phases, one from the Materials Project, and the Materials Project or the COD lists a sample in its space group.", "No moments survive from a start with parallel spins.", "The band gap is direct, at a point near k = (0, 0, 0.36). Here k is in the reciprocal axes of the conventional cell."]}, "run_times": {"relaxation_and_ground_state": ["The learned potential PET-MAD, first guess at the structure, which DFT may not use (24 atoms): 11 s on 4 vCPUs (AMD EPYC).", "r²SCAN single point, 3 runs (24 atoms): from 25 s (16 k-points) to 73 s (96 k-points) on 4 vCPUs (Intel Xeon), summing to 2.5 min.", "r²SCAN relaxation (24 atoms, 36 k-points, 6 steps): 16 s on 16 vCPUs (AMD EPYC).", "r²SCAN single point with band energies, 2 runs (24 atoms, 36 k-points): 12 s (bands at 13 k-points) and 19 s (bands at 53 k-points) on 16 vCPUs (AMD EPYC).", "r²SCAN+SOC single point with band energies (24 atoms, 16 k-points, bands at 11 k-points): 23 s on 16 vCPUs (AMD EPYC).", "Together these used 29 vCPU-minutes."]}}